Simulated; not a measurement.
{"formula": "Cu2HfSn", "space_group": "P6_3/mmc", "property": "Mössbauer parameters", "of": {"nucleus": "119Sn"}, "method": {"name": "r²SCAN", "program": "dft", "known_error": "In our tests its isomer shifts missed 27 measured ones by 0.12 mm/s on average, and its splittings were typically a quarter off, and too large for tin(II)."}, "notes": ["The parameters are for atoms at rest. Velocities are for the γ ray of 23.87 keV. The splitting has the sign of eQVzz, for the excited level's tabulated quadrupole moment Q of −132 mb (Stone, IAEA, INDC(NDS)-0833, 2021).", "The isomer shift is against CaSnO₃ or SnO₂, from the density at the nucleus by a straight line that is fitted to the measured shifts of 27 sites. How well it ranks similar crystals hasn't been tested.", "Spin–orbit coupling is left out, which can move the gradients at and beside Hf and Sn. In our tests it moved some heavy elements' by next to nothing, and Bi's in Bi₂Se₃ by over half."], "values": {"sites": {"Sn": {"isomer_shift_mm_per_s": 1.35, "quadrupole_splitting_mm_per_s": 0.28, "Vzz_1e21_V_per_m2": -3.39, "asymmetry": 0, "Vzz_axis": "along c"}}}, "structure": {"cell": {"a": 4.273, "c": 8.384}, "sites": [["Cu", "4f", "1/3", "2/3", 0.6032], ["Hf", "2c", "1/3", "2/3", 0.25], ["Sn", "2a", 0, 0, 0]], "relaxed_in": "r²SCAN", "starting_structure": "a calculated one from the Alexandria database"}, "ground_state": {"method": "r²SCAN", "program": "dft", "energy_above_hull_meV_per_atom": 0, "magnetic_order": "none"}, "notes_on_the_results": {"notes": ["By Löwdin's projections, Sn's valence shell holds 1.35 s and 3.46 p electrons, of which the p orbital along the axis of Vzz holds 1.16 electrons, and the two across it 1.15 each on average. These counts move charge from anions to cations, so they compare only between sites with like neighbours, and to about 0.03 electron. In our tests an imbalance of under 0.2 electron followed the gradient poorly. In a few test crystals an s electron was worth about +3.6 mm/s of shift, and a p electron −0.4."]}, "run_times": {"this_property": ["r²SCAN single point with electric field gradients (8 atoms, 3,610 k-points): 13 s on 16 vCPUs (AMD EPYC).", "r²SCAN single point with electric field gradients (8 atoms, 1,800 k-points): 31 s on 4 vCPUs (AMD EPYC).", "r²SCAN single point (8 atoms, 864 k-points): 16 s on 4 vCPUs (AMD EPYC).", "Together these used 6.6 vCPU-minutes."]}}